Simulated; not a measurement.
{"formula": "Be2Si2As3P", "space_group": "C2", "property": "infrared spectrum", "method": {"name": "r²SCAN, from the harmonic vibrations at Γ and the Born charges", "program": "dft", "known_error": "In our tests of r²SCAN on 200 measured infrared and Raman lines of 41 crystals, half of the frequencies were within 1.6% and nine in ten within 7%, soft ones worst, but no intensity was compared with a measurement."}, "notes": ["By symmetry, the optical modes are 10A + 11B, seen in both Raman and infrared spectra.", "Only a few kinds of bond are examined in naming a mode's motion, so it may also stretch others.", "The lines are at their harmonic, transverse frequencies. Stability away from Γ wasn't calculated. Intensities are areas, averaged over directions and for a mole of the formula as it's written. A relative one has the largest as 100. Brackets give the direction of the field that is absorbed. Only the main shares of the kinetic energy are given.", "The remaining notes are on the crystal's structure and ground state.", "The gap in r²SCAN is typically 20 to 30% too narrow, by our tests."], "caution": "Some of these results are doubtful; see the notes after them.", "values": {"infrared_active_lines": 21, "strongest_line_cm-1": 527, "its_intensity_km_per_mol": 487, "total_intensity_km_per_mol": 1985, "highest_polar_longitudinal_frequency_cm-1": 575, "lines": [{"frequency_cm-1": 138, "symmetry": "A (∥ b)", "relative_intensity": 0, "raman_active": true, "kinetic_energy": "As 77%"}, {"frequency_cm-1": 139, "symmetry": "B (⊥ b)", "relative_intensity": 0, "raman_active": true, "kinetic_energy": "As 77%"}, {"frequency_cm-1": 165, "symmetry": "A (∥ b)", "relative_intensity": 0, "raman_active": true, "kinetic_energy": "As 90%"}, {"frequency_cm-1": 183, "symmetry": "B (⊥ b)", "relative_intensity": 4, "raman_active": true, "kinetic_energy": "As 78%"}, {"frequency_cm-1": 186, "symmetry": "A (∥ b)", "relative_intensity": 0, "raman_active": true, "kinetic_energy": "As 80%"}, {"frequency_cm-1": 187, "symmetry": "B (⊥ b)", "relative_intensity": 1, "raman_active": true, "kinetic_energy": "As 75%"}, {"frequency_cm-1": 254, "symmetry": "A (∥ b)", "relative_intensity": 0, "raman_active": true, "kinetic_energy": "P 43%, As 39%"}, {"frequency_cm-1": 254, "symmetry": "B (⊥ b)", "relative_intensity": 2, "raman_active": true, "kinetic_energy": "P 48%, As 37%"}, {"frequency_cm-1": 285, "symmetry": "B (⊥ b)", "relative_intensity": 0, "raman_active": true, "kinetic_energy": "P 45%, As 42%"}, {"frequency_cm-1": 388, "symmetry": "B (⊥ b)", "relative_intensity": 25, "raman_active": true, "kinetic_energy": "Si 75%, As 23%"}, {"frequency_cm-1": 395, "symmetry": "A (∥ b)", "relative_intensity": 0, "raman_active": true, "kinetic_energy": "Si 80%, As 17%"}, {"frequency_cm-1": 408, "symmetry": "A (∥ b)", "relative_intensity": 21, "raman_active": true, "kinetic_energy": "Si 79%, As 18%"}, {"frequency_cm-1": 409, "symmetry": "B (⊥ b)", "relative_intensity": 19, "raman_active": true, "kinetic_energy": "Si 82%"}, {"frequency_cm-1": 443, "symmetry": "A (∥ b)", "relative_intensity": 9, "raman_active": true, "kinetic_energy": "Si 62%, P 22%"}, {"frequency_cm-1": 456, "symmetry": "B (⊥ b)", "relative_intensity": 21, "raman_active": true, "kinetic_energy": "Si 48%, P 39%"}, {"frequency_cm-1": 498, "symmetry": "B (⊥ b)", "relative_intensity": 16, "raman_active": true, "kinetic_energy": "Be 94%", "motion": "stretches Be–As"}, {"frequency_cm-1": 501, "symmetry": "A (∥ b)", "relative_intensity": 11, "raman_active": true, "kinetic_energy": "Be 87%", "motion": "stretches Be–As"}, {"frequency_cm-1": 527, "symmetry": "B (⊥ b)", "relative_intensity": 100, "raman_active": true, "kinetic_energy": "Be 81%", "motion": "stretches Be–As"}, {"frequency_cm-1": 531, "symmetry": "A (∥ b)", "relative_intensity": 81, "raman_active": true, "kinetic_energy": "Be 85%", "motion": "stretches Be–As"}, {"frequency_cm-1": 561, "symmetry": "B (⊥ b)", "relative_intensity": 84, "raman_active": true, "kinetic_energy": "Be 79%, P 16%", "motion": "stretches Be–P"}, {"frequency_cm-1": 569, "symmetry": "A (∥ b)", "relative_intensity": 10, "raman_active": true, "kinetic_energy": "Be 88%", "motion": "stretches Be–As and Be–P"}]}, "structure": {"cell": {"a": 11.766, "b": 5.283, "c": 5.275, "beta": 116.52}, "sites": [["Be", "4c", 0.1219, 0, 0.8638], ["Si", "4c", 0.1232, 0.5138, 0.379], ["As", "2a", 0, 0.2419, 0], ["As", "4c", 0.25, 0.2577, 0.7682], ["P", "2b", 0, 0.7697, 0.5]], "relaxed_in": "r²SCAN", "starting_structure": "a calculated one from the Open Quantum Materials Database"}, "ground_state": {"method": "r²SCAN", "program": "dft", "energy_above_hull_meV_per_atom": 4, "magnetic_order": "none"}, "notes_on_the_results": {"notes": ["The second strongest line, at 561 cm⁻¹, is 84% as strong as the strongest, so a small error could make them change places.", "The Born charges, as means over directions and each element's atoms, are 1.10 for Be, 1.79 for Si, −1.36 for As and −1.70 for P."]}, "run_times": {"this_property": ["r²SCAN DFPT Γ-point phonons, permittivity and Born charges with their ground state (8 atoms, 147 k-points, 9×9×9 k-mesh for the density and further k-points of its own for the field's response): 96 s on 16 vCPUs (AMD EPYC)."]}}